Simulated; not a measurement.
{"formula": "Cu2SnTe3", "space_group": "Imm2", "property": "phonon spectrum", "method": {"name": "harmonic phonons by finite displacements in r²SCAN+rVV10", "program": "The DFT code for the forces and phonopy 4.13 for the dynamical matrices, with our own scripts for the force constants, their interpolation and the sums", "known_error": "In our tests on crystals that r²SCAN makes metals without moments, the entropy at 298 K was typically 2% from the measured one and at worst 13% too low (13 crystals), the highest optical frequency at Γ, without any longitudinal shift, typically 4% and at worst 14% (14), and the zone's boundary wasn't tested. Those tests had phonopy's usual interpolation, and not this one, which hasn't been tested against measurement. It's least sure for the softest sound waves, which it can make too stiff or too soft, and so for the displacements, above all in layers, chains or molecules."}, "notes": ["The force constants are from frozen waves at 5 distinct wavevectors, on a superlattice that is at least 8 Å across.", "The electrons are smeared by 0.15 eV, which weakens any anomaly that comes from the Fermi surface.", "On a superlattice under 10 Å across the displacements may be off by 5% or more, since it has few of the long waves on which they rest.", "The sums over the modes are given whether or not the crystal survives to each temperature, and leave out anharmonicity, thermal expansion and the electrons' part.", "The k-points can move a metal's low modes far: in our tests a denser mesh raised one by half in one metal, and made a large imaginary one real in another.", "An instability that the Fermi surface causes between the calculated wavevectors could be missed, as could a weak one to a uniform strain.", "The Debye temperature is that of a Debye spectrum with the same mean frequency, and can lie far from the usual one, which rests on the sound waves.", "Wavevectors q are in the reciprocal axes of the conventional cell. After ≡ comes the shortest equivalent one.", "The values leave out spin–orbit coupling.", "The remaining notes are on the crystal's structure and ground state.", "r²SCAN+rVV10 puts Cu's and Ag's filled d levels too high, so such a compound's gap is typically 0.6 to 1.1 eV too narrow, and can close."], "caution": "Some of these results are doubtful; see the notes after them.", "values": {"has_imaginary_modes": false, "highest_frequency_cm-1": 192, "optical_frequencies_at_gamma_cm-1": [46, 51, 71, 78, 122, 126, 139, 150, 153, 163, 170, 177, 178, 188, 189], "frequencies_at_zone_boundary_cm-1": {"q = (0, 0, 1) ≡ (0, 1, 0)": [34, 35, 43, 48, 53, 56, 80, 88, 140, 143, 154, 161, 162, 170, 178, 178, 188, 191], "q = (1/2, 0, 1/2)": [35, 40, 57, 61, 69, 72, 117, 127, 128, 145, 153, 161, 164, 167, 174, 174, 177, 190], "q = (0, 1/2, 1/2)": [35, 39, 40, 45, 51, 53, 91, 97, 128, 147, 154, 160, 166, 170, 178, 178, 189, 192], "q = (1/2, 1/2, 0)": [49, 53, 54, 57, 62, 65, 109, 116, 140, 149, 157, 161, 162, 165, 172, 175, 179, 191]}, "dispersion_cm-1": {"(ζ, 0, 0)": {"ζ = 0": [0, 0, 0, 46, 51, 71, 78, 122, 126, 139, 150, 153, 163, 169, 177, 178, 188, 189], "ζ = 1/4*": [29, 33, 59, 64, 69, 70, 70, 128, 129, 139, 147, 158, 164, 172, 176, 178, 181, 189], "ζ = 1/2*": [45, 53, 56, 59, 59, 66, 108, 126, 131, 150, 157, 161, 163, 165, 172, 174, 179, 191], "ζ = 3/4*": [42, 45, 49, 52, 56, 75, 99, 103, 130, 143, 158, 161, 161, 171, 175, 177, 182, 191], "ζ = 1": [34, 35, 43, 48, 53, 56, 80, 88, 140, 143, 154, 161, 162, 170, 178, 178, 188, 191]}, "(0, ζ, 0)": {"ζ = 0": [0, 0, 0, 46, 51, 71, 78, 122, 126, 139, 150, 153, 163, 169, 177, 178, 188, 189], "ζ = 1/4*": [10, 15, 24, 45, 50, 68, 75, 117, 130, 140, 152, 153, 163, 170, 177, 178, 188, 189], "ζ = 1/2*": [20, 29, 43, 46, 49, 61, 70, 109, 135, 141, 153, 156, 163, 170, 178, 178, 188, 190], "ζ = 3/4*": [28, 39, 40, 48, 52, 62, 67, 98, 138, 143, 153, 159, 163, 170, 178, 178, 188, 191], "ζ = 1": [34, 35, 43, 48, 53, 56, 80, 88, 140, 143, 154, 161, 162, 170, 178, 178, 188, 191]}, "(0, 0, ζ)": {"ζ = 0": [0, 0, 0, 46, 51, 71, 78, 122, 126, 139, 150, 153, 163, 169, 177, 178, 188, 189], "ζ = 1/4*": [23, 30, 44, 46, 48, 65, 66, 119, 127, 142, 153, 153, 165, 171, 178, 178, 187, 190], "ζ = 1/2*": [35, 39, 45, 45, 47, 48, 87, 110, 123, 147, 154, 159, 168, 169, 178, 178, 188, 192], "ζ = 3/4*": [33, 36, 40, 42, 49, 53, 94, 102, 123, 148, 154, 161, 164, 170, 178, 178, 189, 191], "ζ = 1": [34, 35, 43, 48, 53, 56, 80, 88, 140, 143, 154, 161, 162, 170, 178, 178, 188, 191]}}, "density_of_states": {"bin_width_cm-1": 10, "percent_of_modes": [0, 0, 1, 4, 10, 10, 6, 4, 1, 1, 2, 3, 6, 1, 6, 8, 12, 15, 5, 4]}, "mean_frequency_cm-1": 120, "mean_frequency_by_element_cm-1": {"Cu": 128, "Sn": 124, "Te": 114}, "debye_temperature_of_the_mean_frequency_K": 230, "widest_gap_cm-1": 0, "zero_point_energy_meV_per_atom": 22.3, "vibrational_free_energy_meV_per_atom": {"50 K": 21, "100 K": 14, "200 K": -13, "298 K": -51, "600 K": -214, "1000 K": -489}, "vibrational_entropy_J_per_K_mol_atoms": {"50 K": 7.5, "100 K": 18.1, "200 K": 33.0, "298 K": 42.4, "600 K": 59.6, "1000 K": 72.2}, "isochoric_heat_capacity_J_per_K_mol_atoms": {"50 K": 11.2, "100 K": 19.1, "200 K": 23.2, "298 K": 24.1, "600 K": 24.7, "1000 K": 24.9}, "isochoric_specific_heat_at_298_K_J_per_g_K": 0.23, "mean_on_site_force_constant_N_per_m": {"Cu": 70, "Sn": 133, "Te": 119}, "rms_displacement_along_one_axis_at_298_K_Å": {"Cu": 0.132, "Sn": 0.113, "Te": 0.111}, "rms_displacement_along_one_axis_at_0_K_Å": {"Cu": 0.052, "Sn": 0.041, "Te": 0.04}, "rms_displacement_by_axis_at_298_K_Å": {"Cu": {"a": 0.13, "b": 0.13, "c": 0.136}, "Sn": {"a": 0.116, "b": 0.109, "c": 0.114}, "Te": {"a": 0.113, "b": 0.109, "c": 0.111}}}, "measured": ["Measured on Cu2SnTe3 (phase not stated): standard entropy 278 J/(mol K) (298 K, EMF).", "Measured on Cu2SnTe3 (phase not stated): standard entropy 278 J/(mol K), or 46.3 J/(K·mol of atoms) (298 K, EMF)."], "structure": {"cell": {"a": 4.338, "b": 12.914, "c": 6.046}, "sites": [["Cu", "4d", 0, 0.3299, 0], ["Sn", "2a", 0, 0, 0.0269], ["Te", "2b", 0, 0.5, 0.2203], ["Te", "4d", 0, 0.1801, 0.2777]], "relaxed_in": "r²SCAN+rVV10", "starting_structure": "a calculated one from the Materials Project"}, "ground_state": {"method": "r²SCAN+rVV10", "program": "dft", "energy_above_hull_meV_per_atom": 18, "magnetic_order": "none"}, "notes_on_the_results": {"notes": ["For the interpolation, each force constant is shared among its pair's periodic images, with weights that fall as the seventh power of their distance, and the shares are then adjusted to meet Born and Huang's conditions of rotational invariance and zero stress. That leaves the modes at the superlattice's own wavevectors as they were calculated.", "The zone's boundary is listed only where a wave doubles the cell. The softest mode there has 55% of its kinetic energy on Te, 33% on Sn and 13% on Cu, and moves the atoms mostly along a.", "The spectrum has no gap wider than 6 cm⁻¹.", "It's calculated as a metal, without LO–TO splitting, so if the real crystal has a gap, the top of each band of modes may be too low.", "The dispersion's lines are in the reciprocal axes of the conventional cell, and run from Γ up to the wave that doubles the primitive cell. A point with * is interpolated, which is least sure for the lowest branches, and can make a real mode imaginary, or an imaginary one real. On a superlattice under 10 Å across, a low mode with * can be off by half or more, as one was in our test of HfVGe."]}, "run_times": {"this_property": ["r²SCAN+rVV10 single point (6 atoms, 512 k-points): 34 s on 4 vCPUs (AMD EPYC).", "r²SCAN+rVV10 single point, 49 runs: from 15 s (6 atoms, 512 k-points) to 62 s (12 atoms, 256 k-points) on 16 vCPUs, summing to 29 min.", "phonopy, phonon spectrum and thermal properties from given force constants (6 atoms): 2 s on 4 vCPUs (AMD EPYC).", "phonopy, phonon spectrum and thermal properties from given force constants (6 atoms): 2 s on 1 vCPU (Intel Xeon).", "phonopy, phonon density of states from given force constants (6 atoms): 1 s on 1 vCPU (Intel Xeon).", "phonopy, phonon dispersion from given force constants (6 atoms): 1 s on 1 vCPU (Intel Xeon).", "Together these used 7.7 vCPU-hours."]}}